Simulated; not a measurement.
{"material": "amorphous SiO₂/largely crystalline HfO₂ with an oxide layer of 50% B and 50% Ba, at 10.9×10¹⁴ cations/cm²", "family": "thinner and thicker dipole layers between amorphous silica and largely crystalline hafnia", "design": {"dopant": "B", "codopant": "Ba", "share": 50, "cations": 12}, "added_cations_1e14_per_cm2": {"B": 5.44, "Ba": 5.44}, "method": "Learned potentials made this structure. NEP89 quenched the two films, and PET-MAD relaxed them, and then, with every mass set to 25 u, melted the middle of the stack at 5000 K, held it at 3200 K for 4.5 ps, cooled it to 1400 K in 9 ps and then to 100 K, and relaxed it. r²SCAN at 500 eV (PAW, Γ point, dipole correction) then relaxed it for up to 12 steps, towards 0.12 eV/Å. Atoms tagged 0 stayed where the potentials put them, and those tagged 2 moved as one body. The undoped stacks' and crystalline oxides' values were calculated beforehand in the DFT code, with the same PAW files. A threshold shift is the vacuum step of a blank, which is the same stack with a layer of HfO₂, less this stack's. The blank's layer has as many cations as this one. What HSE06 adds to the blank is taken from a blank with eight. No cell was tested for whether bonds still join the silica to the hafnia.", "check_against_measurements": "At this dose the method failed its check. With La, Al and Y, mean shifts from the blank were 0.37 V off, where predicting no shift gives 0.29, though the three came out in the measured order. From the stack with no layer, which wasn't the check's zero, they were 0.20 V off. The measured values were interpolated or scaled from other doses, and the other elements and quantities are unchecked at this one. No measured shift was compared for B. No measured shift was compared for Ba.", "limits": "There is no silicon channel, gate metal or fixed charge, and the layer was put at the interface by hand. The potentials have no explicit long-range electrostatics. PET-MAD's energies favour large dipoles more than r²SCAN's do, so it probably exaggerates differences between layers. The slab's free faces can set its gap. The melt's height is fixed by an assumed volume for each oxide, which the added thickness mostly repeats.", "note": "This is one small glass. Its step scatters from glass to glass by 0.6 to 1.2 V, depending on the layer, so only the mean of many is a prediction. A state's shares are as the DFT code divides it among the atoms, and another division would give other shares.", "zero_of_the_shifts": "The blank only adds HfO₂ to HfO₂, which should shift nothing, yet its vacuum step lies 0.41 ± 0.05 V from that of the stack with no layer, for an unknown cause. So the zero of these shifts is unsure by about that much, and those from the blank were mostly more negative than the measured ones.", "threshold_shift_of_all_cells_V": {"mean": -1.171, "standard_error": 0.091, "cells": 126, "mean_from_the_stack_with_no_layer": -0.758}, "r2SCAN": {"vacuum_step_hafnia_less_silica_eV": -1.605, "slab_gap_eV": 4.073, "highest_filled_state_shares": {"Si": 0.04, "O": 0.96, "Hf": 0.0, "B": 0.0, "Ba": 0.0}, "lowest_empty_state_shares": {"Si": 0.0, "O": 0.53, "Hf": 0.29, "B": 0.01, "Ba": 0.16}, "threshold_shift_V": -0.388, "largest_force_left_eV_per_angstrom": 0.955, "dopants": {"B": {"effective_coordination_number": 2.92, "oxygen_bond_angstrom": 1.374, "share_of_its_oxygens_on_Si": 0.2, "share_of_its_oxygens_on_Hf": 0.4}, "Ba": {"effective_coordination_number": 5.97, "oxygen_bond_angstrom": 2.735, "share_of_its_oxygens_on_Si": 0.43, "share_of_its_oxygens_on_Hf": 0.36}}, "Si_O_Si_bridges": 45, "oxygens_on_one_Si": 7, "O_O_bonds": 0}, "structure_from_the_learned_potentials": {"cell_angstrom": [10.5, 10.5, 31.0], "elements": "Si Si Si O O Si O Si O O O O O Si O Si O Si O O O Si O O Si O O O O O Si Si Si O Si Si O Si O O O O Si O Si O O O O O Si Si O O O Si Si O O O Si O O Si O O O O O O O O O O Hf O Hf Hf Hf O O Hf O O O O O O Hf Hf O Hf Hf O O Hf Hf O O Hf Hf Hf O O O Hf O Hf O Hf Hf O O O O O Hf O O Hf O O O O O O O O O O Hf O O O O O Hf O O Hf O O O Hf O O O O B O O O Ba O Ba O B B O B Ba B O O O B Ba O Ba Ba O", "tags": "011111111000010101011101111100100011001111100111110000000001000010010111211122221121122112212122121221212111221211121122111121211211222121222221111111111111111111111111111", "positions_angstrom": [[6.223, 4.49, 6.787], [6.2, 4.592, 9.793], [8.223, 2.599, 10.96], [7.47, 1.991, 15.05], [7.409, 7.36, 14.973], [1.25, 5.389, 11.163], [1.088, 4.706, 9.717], [0.437, 0.551, 12.921], [2.559, 6.338, 11.066], [4.187, 0.811, 6.137], [7.568, 8.087, 6.238], [6.368, 3.982, 8.315], [7.666, 4.291, 6.039], [2.739, 9.416, 12.956], [9.73, 7.758, 7.72], [4.465, 1.364, 12.193], [4.166, 2.169, 8.331], [8.728, 2.112, 14.087], [9.373, 4.705, 7.974], [8.495, 2.727, 12.569], [3.642, 2.768, 12.448], [2.23, 3.143, 13.137], [4.89, 8.663, 6.592], [1.272, 9.822, 13.593], [9.414, 7.277, 11.957], [7.02, 5.934, 9.968], [7.878, 7.466, 11.528], [6.562, 9.29, 10.688], [3.679, 10.112, 8.43], [10.27, 10.38, 7.447], [7.279, 10.337, 9.68], [9.988, 9.17, 8.461], [6.169, 7.696, 7.047], [6.127, 0.39, 8.612], [6.612, 7.541, 10.3], [4.163, 6.045, 11.396], [9.416, 6.224, 5.69], [9.2, 7.764, 6.185], [9.458, 3.25, 10.149], [4.267, 5.605, 12.925], [3.664, 0.238, 13.036], [10.278, 5.979, 11.506], [0.982, 9.36, 10.713], [8.571, 9.499, 9.138], [10.389, 3.931, 8.986], [5.154, 7.321, 11.109], [7.93, 1.096, 10.476], [6.857, 3.47, 10.789], [2.425, 9.092, 11.375], [10.305, 8.463, 11.357], [9.216, 4.729, 6.344], [3.746, 9.859, 6.81], [6.428, 7.874, 8.671], [5.076, 3.48, 6.182], [2.205, 9.547, 6.27], [0.645, 10.102, 6.114], [0.906, 2.618, 6.444], [0.977, 9.071, 9.081], [0.717, 1.18, 5.642], [4.689, 4.852, 10.364], [3.995, 2.358, 6.711], [5.842, 6.102, 6.749], [2.51, 2.918, 6.319], [4.596, 0.791, 9.093], [4.334, 0.968, 10.641], [0.59, 2.769, 8.065], [10.373, 3.712, 5.768], [0.469, 0.329, 11.291], [10.183, 8.895, 5.419], [2.74, 3.464, 19.77], [5.922, 1.427, 12.758], [3.537, 8.312, 13.737], [9.813, 4.614, 23.759], [0.614, 4.729, 18.104], [8.15, 4.696, 20.153], [6.455, 8.769, 19.783], [1.064, 0.479, 24.052], [6.313, 8.387, 25.149], [2.809, 3.141, 25.151], [6.313, 9.861, 23.76], [4.576, 3.276, 21.551], [9.837, 2.152, 21.456], [6.312, 1.889, 23.566], [4.647, 0.753, 21.866], [2.803, 8.726, 19.702], [4.561, 1.844, 25.524], [1.062, 1.849, 25.524], [6.379, 0.779, 19.838], [6.342, 2.174, 21.408], [9.812, 3.143, 25.151], [2.814, 9.864, 23.766], [9.823, 7.388, 21.474], [6.309, 3.139, 25.151], [9.832, 3.477, 19.931], [1.063, 7.097, 25.525], [9.816, 8.392, 25.153], [4.549, 4.715, 20.088], [2.813, 1.891, 23.566], [2.834, 5.972, 19.944], [4.562, 0.477, 24.051], [4.56, 5.726, 24.045], [8.1, 9.952, 20.367], [6.316, 7.137, 23.562], [4.592, 5.986, 21.852], [8.058, 1.844, 25.522], [0.972, 9.97, 20.218], [6.332, 6.027, 19.86], [2.81, 2.168, 21.449], [8.063, 7.094, 25.518], [1.062, 5.73, 24.048], [6.331, 7.331, 21.425], [1.058, 4.291, 25.578], [8.069, 3.267, 21.692], [1.002, 0.731, 21.893], [9.831, 6.023, 20.071], [4.561, 4.285, 25.572], [1.043, 4.755, 20.188], [1.11, 6.01, 21.905], [9.818, 1.893, 23.568], [2.813, 8.39, 25.151], [8.63, 4.969, 17.99], [6.419, 3.482, 19.78], [9.808, 0.772, 19.896], [8.057, 0.744, 21.905], [8.061, 4.287, 25.574], [8.02, 5.981, 21.866], [9.815, 9.864, 23.764], [4.58, 8.507, 21.545], [4.758, 4.499, 18.012], [6.312, 4.611, 23.759], [2.836, 7.33, 21.417], [8.046, 8.522, 21.775], [4.564, 7.092, 25.518], [2.811, 7.141, 23.564], [9.823, 7.143, 23.565], [10.083, 5.228, 16.085], [8.061, 5.726, 24.047], [1.108, 8.507, 21.61], [2.809, 4.613, 23.763], [8.062, 0.476, 24.051], [4.565, 9.534, 25.576], [8.061, 9.536, 25.577], [1.065, 9.539, 25.581], [4.673, 10.013, 20.189], [1.615, 9.936, 18.112], [9.536, 0.713, 13.739], [1.086, 3.282, 21.689], [1.204, 1.937, 13.139], [4.521, 5.15, 16.855], [9.703, 3.252, 14.834], [8.45, 5.266, 14.385], [3.627, 2.171, 16.346], [1.514, 2.101, 17.783], [9.378, 7.313, 13.595], [2.556, 6.339, 14.759], [2.792, 0.749, 20.051], [9.409, 4.566, 15.094], [9.916, 4.969, 17.487], [4.408, 6.458, 16.656], [3.547, 3.244, 15.594], [6.066, 2.214, 17.357], [2.848, 9.48, 18.472], [4.114, 9.86, 18.14], [1.533, 4.412, 12.446], [2.498, 3.529, 14.704], [8.388, 6.708, 14.375], [6.137, 3.984, 13.421], [9.73, 8.789, 19.889], [6.687, 7.212, 17.524], [6.166, 9.164, 13.3], [4.476, 4.302, 15.669]]}, "structure_after_r2SCAN": {"cell_angstrom": [10.5, 10.5, 31.0], "elements": "Si Si Si O O Si O Si O O O O O Si O Si O Si O O O Si O O Si O O O O O Si Si Si O Si Si O Si O O O O Si O Si O O O O O Si Si O O O Si Si O O O Si O O Si O O O O O O O O O O Hf O Hf Hf Hf O O Hf O O O O O O Hf Hf O Hf Hf O O Hf Hf O O Hf Hf Hf O O O Hf O Hf O Hf Hf O O O O O Hf O O Hf O O O O O O O O O O Hf O O O O O Hf O O Hf O O O Hf O O O O B O O O Ba O Ba O B B O B Ba B O O O B Ba O Ba Ba O", "tags": "011111111000010101011101111100100011001111100111110000000001000010010111211122221121122112212122121221212111221211121122111121211211222121222221111111111111111111111111111", "positions_angstrom": [[6.223, 4.49, 6.787], [6.239, 4.591, 9.794], [8.254, 2.585, 10.95], [7.645, 1.969, 15.018], [7.514, 7.282, 14.7], [1.325, 5.368, 11.117], [1.142, 4.66, 9.684], [0.557, 0.546, 12.875], [2.632, 6.316, 11.041], [4.187, 0.811, 6.137], [7.568, 8.087, 6.238], [6.368, 3.982, 8.315], [7.666, 4.291, 6.039], [2.814, 9.374, 12.939], [9.73, 7.758, 7.72], [4.553, 1.339, 12.202], [4.166, 2.169, 8.331], [8.879, 2.109, 14.04], [9.373, 4.705, 7.974], [8.597, 2.737, 12.548], [3.759, 2.754, 12.465], [2.337, 3.152, 13.115], [4.89, 8.663, 6.592], [1.367, 9.829, 13.592], [9.504, 7.25, 11.892], [7.071, 5.93, 9.946], [7.959, 7.457, 11.505], [6.591, 9.271, 10.684], [3.679, 10.112, 8.43], [10.27, 10.38, 7.447], [7.281, 10.335, 9.676], [9.988, 9.17, 8.461], [6.169, 7.696, 7.047], [6.127, 0.39, 8.612], [6.66, 7.532, 10.292], [4.22, 6.023, 11.416], [9.416, 6.224, 5.69], [9.2, 7.764, 6.185], [9.478, 3.236, 10.138], [4.339, 5.557, 12.934], [3.768, 0.183, 13.02], [10.338, 5.962, 11.376], [1.045, 9.352, 10.695], [8.571, 9.499, 9.138], [10.389, 3.931, 8.986], [5.224, 7.296, 11.144], [7.939, 1.086, 10.486], [6.901, 3.475, 10.798], [2.488, 9.083, 11.354], [10.377, 8.474, 11.369], [9.216, 4.729, 6.344], [3.746, 9.859, 6.81], [6.428, 7.874, 8.671], [5.076, 3.48, 6.182], [2.205, 9.547, 6.27], [0.645, 10.102, 6.114], [0.906, 2.618, 6.444], [0.977, 9.071, 9.081], [0.717, 1.18, 5.642], [4.736, 4.847, 10.367], [3.995, 2.358, 6.711], [5.842, 6.102, 6.749], [2.51, 2.918, 6.319], [4.596, 0.791, 9.093], [4.392, 0.97, 10.647], [0.59, 2.769, 8.065], [10.373, 3.712, 5.768], [0.548, 0.33, 11.255], [10.183, 8.895, 5.419], [4.008, 3.022, 19.387], [6.009, 1.408, 12.775], [3.576, 8.249, 13.718], [11.04, 4.155, 23.334], [1.675, 4.429, 17.54], [9.305, 4.248, 19.728], [7.644, 8.294, 19.402], [2.291, 0.02, 23.627], [7.54, 7.928, 24.724], [4.036, 2.682, 24.726], [7.54, 9.402, 23.335], [5.779, 2.801, 21.217], [11.046, 1.689, 21.001], [7.539, 1.43, 23.141], [5.904, 0.273, 21.476], [4.037, 8.278, 19.23], [5.788, 1.385, 25.099], [2.29, 1.39, 25.099], [7.554, 0.302, 19.436], [7.533, 1.702, 20.988], [11.039, 2.684, 24.726], [4.041, 9.405, 23.34], [11.046, 6.916, 21.048], [7.536, 2.68, 24.726], [11.054, 2.965, 19.405], [2.29, 6.638, 25.1], [11.043, 7.932, 24.728], [5.745, 4.255, 19.749], [4.04, 1.432, 23.141], [4.015, 5.532, 19.51], [5.789, 0.018, 23.626], [5.787, 5.266, 23.62], [9.294, 9.474, 19.945], [7.543, 6.678, 23.137], [5.786, 5.526, 21.446], [9.285, 1.385, 25.097], [2.204, 9.518, 19.778], [7.546, 5.555, 19.522], [4.008, 1.723, 21.021], [9.29, 6.635, 25.093], [2.289, 5.271, 23.623], [7.551, 6.884, 21.038], [2.286, 3.832, 25.153], [9.287, 2.797, 21.215], [2.196, 0.287, 21.44], [11.039, 5.523, 19.671], [5.788, 3.826, 25.147], [2.262, 4.285, 19.711], [2.326, 5.536, 21.462], [11.046, 1.434, 23.143], [4.04, 7.93, 24.726], [9.697, 4.526, 17.669], [7.513, 3.03, 19.38], [11.005, 0.308, 19.407], [9.296, 0.278, 21.466], [9.288, 3.828, 25.149], [9.252, 5.533, 21.458], [11.042, 9.405, 23.339], [5.77, 8.035, 21.15], [5.847, 4.321, 17.626], [7.539, 4.152, 23.334], [4.031, 6.868, 20.989], [9.268, 8.069, 21.362], [5.791, 6.633, 25.093], [4.038, 6.682, 23.139], [11.05, 6.684, 23.14], [10.815, 5.165, 15.721], [9.288, 5.267, 23.622], [2.339, 8.054, 21.169], [4.036, 4.154, 23.338], [9.289, 0.016, 23.626], [5.792, 9.075, 25.151], [9.288, 9.077, 25.152], [2.292, 9.08, 25.156], [5.862, 9.541, 19.822], [2.804, 9.549, 17.701], [9.674, 0.709, 13.72], [2.268, 2.84, 21.224], [1.342, 1.914, 13.099], [5.113, 4.928, 16.684], [9.929, 3.178, 14.784], [8.708, 5.226, 14.582], [3.697, 1.963, 16.198], [1.374, 1.576, 17.075], [9.591, 7.175, 13.522], [2.838, 6.27, 14.999], [4.084, 0.248, 19.7], [9.815, 4.525, 15.01], [10.919, 4.706, 17.085], [4.969, 6.234, 16.522], [3.638, 3.11, 15.552], [6.181, 1.669, 17.142], [4.048, 9.094, 18.031], [5.325, 9.457, 17.681], [1.596, 4.379, 12.393], [2.582, 3.492, 14.694], [8.581, 6.622, 14.279], [6.245, 3.979, 13.429], [10.953, 8.329, 19.485], [7.341, 6.77, 17.222], [6.153, 9.053, 13.259], [4.625, 4.094, 15.632]]}, "run_times": ["melt and quench of 2 cells with the learned potential PET-MAD, 64 runs (171 atoms): 2,115 to 7,243 s each on 4 vCPUs (AMD EPYC, Intel Xeon).", "r²SCAN relaxation, 126 runs (171 atoms): 145 to 894 s each on 16 vCPUs (AMD EPYC, Intel Xeon).", "HSE06 single point, 4 runs (171 atoms): 556 to 896 s each on 16 vCPUs (AMD EPYC, Intel Xeon)."]}